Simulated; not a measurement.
{"formula": "Co3CuN", "space_group": "Pm-3m", "property": "Raman spectrum", "method": {"name": "harmonic modes at Γ, from force constants by displacements in r²SCAN", "program": "The DFT code, with our own scripts for the modes and their symmetries", "known_error": "In our tests on 8 metals, half of 23 measured Raman lines were met within 2.1%, but three were 13 to 15% off."}, "notes": ["Scattering by magnons is left out.", "The k-points can move a metal's low modes far: in our tests a denser mesh raised one by half in one metal, and made a large imaginary one real in another.", "The remaining notes are on the crystal's structure and ground state.", "r²SCAN can give a metal moments that are too large, or that the real one lacks, and can choose the wrong order.", "r²SCAN puts the magnetic metals Cr, Fe and Co too low in energy beside many of their compounds, so this crystal's energy above the hull may be too high."], "values": {"lines_allowed_by_symmetry": 0, "strongest_line_cm-1": null, "strongest_line_percent_of_area": null, "strongest_line_efficiency_1e-9_per_cm_per_sr": 0, "total_efficiency_1e-9_per_cm_per_sr": 0, "lines": [], "optical_modes_by_where_symmetry_allows_them": {"infrared": "3T1u", "neither Raman nor infrared": "T2u"}}, "structure": {"cell": {"a": 3.722}, "sites": [["Co", "3c", 0, 0.5, 0.5], ["Cu", "1a", 0, 0, 0], ["N", "1b", 0.5, 0.5, 0.5]], "relaxed_in": "r²SCAN", "starting_structure": "a calculated one from the Materials Cloud three-dimensional crystals database, as copied in the data set Massive Atomic Diversity"}, "ground_state": {"method": "r²SCAN", "program": "dft", "energy_above_hull_meV_per_atom": 51, "magnetic_order": "ferromagnetic"}, "notes_on_the_results": {"notes": ["There is no first-order Raman line. Weaker scattering by pairs of phonons isn't calculated.", "A separate calculation of its harmonic spectrum, by frozen waves, found no imaginary mode at its own wavevectors."]}, "run_times": {"this_property": ["r²SCAN finite-difference Γ-point phonons with their ground state (5 atoms, 13×13×13 k-mesh, spin-polarised): 90 s on 16 vCPUs (AMD EPYC)."]}}